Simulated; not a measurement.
{"formula": "CeSiBO5", "space_group": "P3_1", "property": "orbital make-up of the electronic states", "method": {"name": "r²SCAN+U (U = 1 eV on Ce), with Löwdin's projections of the states", "program": "dft", "known_error": "We haven't tested it with a U on an f shell, and without a U another choice of orbitals often changes a share by 10 to 60% of itself, and typically moves a centre by 0.1 eV, or by 0.3 for an early metal's d and 0.7 for a metal's p."}, "notes": ["The DFT code projects the states on free atoms' orbitals, made orthogonal by Löwdin's method, and our own script averages over energy, so counts and shares are approximate.", "A shell's centre is the mean energy of the middle 80% of its filled states, over all its element's atoms, and its marks are the means around their 10% and 90% points. Its count includes its share of the bonds, so a formally empty shell has one too.", "What a shell has below the lowest energy that is counted, as in the 2s bands of N, O and F, is left out, so its count can be short.", "Energies are from the valence-band top, and states are counted down to −12 eV. A shell may have gaps between its marks, so its centre is a mean and needn't be a level. Weight in a distant band can pull a mark far out, and the centre too.", "The U lowers the filled states of the shell that it acts on and raises the empty ones, so these figures depend on its size.", "The shares of the highest filled and the lowest empty state are means over any states that are degenerate with them. Those within 0.3 eV can differ, since a flatter band nearby can outweigh that state.", "Most metals' empty p shells aren't projected on, so their neighbours' counts and shares take in part of that weight.", "The d shell of Ce is wide enough to take in part of the neighbours' states, so its weight in the filled states can be too high.", "These states are calculated without spin–orbit coupling, which would split Ce 4f.", "The remaining notes are on the crystal's structure and ground state.", "In our tests on UO₂, CeO₂ and CeF₃, the gap in r²SCAN+U was about 1 to 3 eV too narrow (against the measured gaps in Chen and Kaltsoyannis, J. Phys. Chem. C 126, 11426, 2022; Lukens et al., Chemical Science, 2023; and Itoh et al., Journal of Luminescence, 2009).", "r²SCAN+U can choose the wrong magnetic order, or give one to a crystal that really has none."], "caution": "The crystal's structure or ground state is in some doubt; see the notes after the results.", "values": {"filled_shells": {"Ce 5d": {"electrons_per_atom": 1.0, "centre_eV": -5.19, "lower_mark_eV": -7.7, "upper_mark_eV": -3.4}, "Ce 4f": {"electrons_per_atom": 1.2, "centre_eV": -0.24, "lower_mark_eV": -3.4, "upper_mark_eV": 0.0}, "Si 3p": {"electrons_per_atom": 0.9, "centre_eV": -6.48, "lower_mark_eV": -9.3, "upper_mark_eV": -4.2}, "B 2p": {"electrons_per_atom": 1.0, "centre_eV": -8.18, "lower_mark_eV": -10.0, "upper_mark_eV": -5.3}, "O 2p": {"electrons_per_atom": 5.0, "centre_eV": -5.1, "lower_mark_eV": -8.9, "upper_mark_eV": -3.1}}, "shares_within_0.3_eV_of_the_valence_band_top_percent": {"Ce 4f": 99, "O 2p": 1}, "shares_within_0.3_eV_of_the_conduction_band_bottom_percent": {"Ce 4f": 97, "O 2p": 1, "Ce 5d": 1}, "shares_of_the_highest_filled_state_percent": {"Ce 4f": 98, "O 2p": 1}, "shares_of_the_lowest_empty_state_percent": {"Ce 4f": 99}, "other_spins_edge_below_the_valence_band_top_eV": 2.23, "other_spins_edge_above_the_conduction_band_bottom_eV": 0.88, "top_and_bottom_have_opposite_spins": false}, "structure": {"cell": {"a": 6.858, "c": 6.698}, "sites": [["Ce", "3a", 0.0006, 0.412, 0], ["Si", "3a", 0.0018, 0.4168, 0.4989], ["B", "3a", -0.0141, 0.8852, 0.0264], ["O", "3a", -0.0057, 0.0535, 0.8912], ["O", "3a", 0.14, 0.3315, 0.3524], ["O", "3a", 0.1484, 0.6035, 0.6631], ["O", "3a", 0.3486, 0.1538, 0.3084], ["O", "3a", 0.5275, 0.3913, 0.6718]], "relaxed_in": "r²SCAN+U (U = 1 eV on Ce)", "starting_structure": "a measured one from the Crystallography Open Database"}, "ground_state": {"method": "r²SCAN+U", "program": "dft", "energy_above_hull_meV_per_atom": 0, "magnetic_order": "ferromagnetic", "kind_of_order_is_decided_in_this_method": false}, "notes_on_the_results": {"notes": ["The remaining notes are on the crystal's structure and ground state.", "The magnetic order is undecided, since the lowest states are too close to rank with confidence.", "The electrons with a U may settle in several states, and this is the lowest that a search found in this cell."]}, "run_times": {"this_property": ["r²SCAN+U single point with density of states (24 atoms, 100 k-points, 900-point k-mesh for the density of states, spin-polarised): 2.5 min on 16 vCPUs (AMD EPYC)."]}}